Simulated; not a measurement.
{"formula": "Mg5Ag4In4", "space_group": "I4/m", "property": "plasma frequency and Fermi velocity", "method": {"name": "r²SCAN", "program": "The DFT code and BoltzTraP2 26.3.1", "known_error": "In our tests on 28 metals, its plasma frequencies missed the measured ones by 13% in the median and were mostly too high, most of all in the magnets Fe and FeSn, at 1.7 and 2.6 times the measured."}, "notes": ["BoltzTraP2 interpolated the bands from 2129 irreducible k-points. The sums over the Fermi surface are at 300 K, without spin–orbit coupling. The plasma frequency is Drude's, unscreened. All electrons are taken to have one mean free path λ, which isn't calculated. Correlations that make electrons heavier are left out."], "structure": {"cell": {"a": 10.926, "c": 4.645}, "sites": [["Mg", "2a", 0, 0, 0], ["Mg", "8h", 0.313, 0.4141, 0], ["Ag", "8h", 0.0992, 0.2318, 0], ["In", "8h", 0.124, 0.6316, 0]], "relaxed_in": "r²SCAN", "starting_structure": "a calculated one from the Alexandria database"}, "values": {"plasma_frequency_eV": 6.02, "rms_fermi_velocity_1e5_m_per_s": 9.73, "resistivity_times_mean_free_path_1e-16_ohm_m2": 13.9, "lowest_plasma_frequency_eV": 5.57, "highest_plasma_frequency_eV": 6.84, "resistivity_times_mean_free_path_along_best_axis_1e-16_ohm_m2": 11.3, "resistivity_times_mean_free_path_along_worst_axis_1e-16_ohm_m2": 15.8}, "ground_state": {"method": "r²SCAN", "program": "dft", "energy_above_hull_meV_per_atom": 83, "magnetic_order": "none"}, "notes_on_the_results": {"notes": ["The plasma frequency is 5.57 eV in the ab plane and 6.84 along c, with a root mean square of 6.02. On their own k-mesh, these sums have 0.31 states per eV and atom at the Fermi level.", "The resistivity times λ is 15.8 × 10⁻¹⁶ Ω m² in the ab plane and 11.3 along c, with a harmonic mean of 13.9."]}, "run_times": {"this_property": ["r²SCAN single point with band energies, 10 runs (13 atoms, 160 k-points): from 10 s (bands at 50 k-points) to 48 s (bands at 320 k-points) on 16 vCPUs, summing to 4.4 min.", "BoltzTraP2, band interpolation and Boltzmann transport, 5 runs (13 atoms, 8 bands): from 9 s (50 irreducible k-points) to 38 s (2,129 irreducible k-points) on 4 vCPUs (AMD EPYC), summing to 83 s.", "Together these used 76 vCPU-minutes."]}}